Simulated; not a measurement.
{"formula": "NiAsO2", "space_group": "R-3m", "property": "plasma frequency and Fermi velocity", "method": {"name": "r²SCAN+U (U = 2.4 eV on Ni)", "program": "The DFT code and BoltzTraP2 26.3.1", "known_error": "In our tests on 28 metals, its plasma frequencies missed the measured ones by 13% in the median and were mostly too high, most of all in the magnets Fe and FeSn, at 1.7 and 2.6 times the measured."}, "notes": ["BoltzTraP2 interpolated the bands from 512 irreducible k-points. The sums over the Fermi surface are at 300 K, without spin–orbit coupling. The plasma frequency is Drude's, unscreened. All electrons are taken to have one mean free path λ, which isn't calculated. Correlations that make electrons heavier are left out.", "These figures depend on the U, and this method can leave a real Mott insulator metallic.", "These are the figures of the magnetic order that is given, and can change much with that order.", "The remaining notes are on the crystal's structure and ground state.", "r²SCAN+U can choose the wrong magnetic order, or give one to a crystal that really has none."], "caution": "The crystal's structure or ground state is in some doubt; see the notes after the results.", "values": {"plasma_frequency_eV": 5.11, "rms_fermi_velocity_1e5_m_per_s": 7.39, "resistivity_times_mean_free_path_1e-16_ohm_m2": 15.0, "lowest_plasma_frequency_eV": 3.64, "highest_plasma_frequency_eV": 5.7, "resistivity_times_mean_free_path_along_best_axis_1e-16_ohm_m2": 13.0, "resistivity_times_mean_free_path_along_worst_axis_1e-16_ohm_m2": 21.8, "spin_polarisation_of_current_percent": -17}, "structure": {"cell": {"a": 2.986, "c": 17.77}, "sites": [["Ni", "3a", 0, 0, 0], ["As", "3b", 0, 0, 0.5], ["O", "6c", 0, 0, 0.3942]], "relaxed_in": "r²SCAN+U (U = 2.4 eV on Ni)", "starting_structure": "a calculated one from the Alexandria database"}, "ground_state": {"method": "r²SCAN+U", "program": "dft", "energy_above_hull_meV_per_atom": 308, "magnetic_order": "ferromagnetic"}, "notes_on_the_results": {"notes": ["The plasma frequency is 5.70 eV in the ab plane and 3.64 along c, with a root mean square of 5.11.", "The resistivity times λ is 13.0 × 10⁻¹⁶ Ω m² in the ab plane and 21.8 along c, with a harmonic mean of 15.0.", "The mean plasma frequency is 3.30 eV for the majority spin and 3.90 eV for the minority spin, which add in squares. In these sums the two spins have 0.13 and 0.08 states per eV and atom, with root-mean-square velocities of 6.00 and 9.32 × 10⁵ m/s. With one relaxation time, the current's spin polarisation is 17%, in favour of the minority spin.", "The remaining notes are on the crystal's structure and ground state.", "The crystal comes out as a metal with its U, which suits insulators: a U favours moments, and an order of charges or orbitals that would open a gap can be missed."]}, "run_times": {"this_property": ["r²SCAN+U single point with band energies, 3 runs (4 atoms, 6,272 k-points, spin-polarised): from 11 s (bands at 169 k-points) to 15 s (bands at 320 k-points) on 16 vCPUs (AMD EPYC), summing to 38 s.", "BoltzTraP2, band interpolation and Boltzmann transport, 2 runs (4 atoms, 6 bands): 14 s (169 irreducible k-points) and 15 s (512 irreducible k-points) on 4 vCPUs (AMD EPYC).", "Together these used 12 vCPU-minutes."]}}